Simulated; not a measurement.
{"property": "adsorption energy", "adsorbate": "H2O2", "adsorbate_name": "hydrogen peroxide", "adsorbate_formula": "H2O2", "surface": "TiN(111), with a full layer of NH in the places of the next N", "series": ["Adsorption of oxidants on TiN(111), with a full layer of NH in the places of the next N, changing the oxidant", "Adsorption of H2O2 on NHx-ended nitrides, changing the nitride", "Adsorption of H2O2 on TiN(111), changing how the surface is ended"], "definition": "The energy of the slab with one adsorbate, less those of the relaxed clean slab and the free adsorbate, so that a negative one means binding. It has no zero-point, thermal or spin–orbit term.", "method": "Plane-wave PAW DFT, with a dipole correction and Gaussian smearing of 0.2 eV, extrapolated to none. r²SCAN+rVV10 relaxed the slabs at a cutoff of 570 eV with a shifted 2×2 mesh, and their energies are single points with a shifted 3×3 mesh. rev-vdW-DF2 and vdW-DF2 each relaxed the lowest structure and its references again, with no search of its own (so a looser form may be lower in it) and with the slab scaled to its own lattice, at 510 eV (570 for vdW-DF2). The free adsorbate is in a box, at Γ with 0.01 eV of smearing. The DFT code's cutoffs are the middle of a smooth edge, and its single points have its search for lower electronic states. The slab's runs have no spin.", "slab": "The slab was cut from the bulk crystal, with 7 atomic layers, of which 4 are Ti. The lowest 3 are held at the bulk's places. A held layer of O covers its back. Its cell has 48 Ti, 48 N, 12 H and 12 O, and one adsorbate on one side, which is 1.08 per nm².", "search": "The learned potential PET-MAD with D3 and another learned potential proposed poses from 208 starts and 48 further moves. DFT took a few steps in 11 trials, and went on to relax 6. The search was for the whole molecule, and didn't look for its reactions, whose products may lie much lower. Starts were put in contact, so a barrier may lie between the gas and a structure here.", "known_errors": "This sort of face wasn't checked against measurements. On others r²SCAN+rVV10 mostly bound small adsorbates too strongly, with mean errors of 23% for atoms, radicals and CO on bare metals, 31% for other molecules there and 41% on bare conducting compounds. Against the RPA on its own structures, on Cu, Ru, Mo and TiN, r²SCAN+rVV10 bound molecules more strongly by 0.42 eV on average (44%, in 38 cases), and atoms and radicals by 0.45 eV (12%, in 17). rev-vdW-DF2 did so by 21% and 13%. In 70 random cases, two searches that were at least as thorough as this one differed by over 0.05 eV in five (by up to 1.2 eV, or about 50%), and in a sixth only one of them found a minimum with the molecule whole. So a lower structure is missed in a few per cent or more. In 25 cases, 1.3 to 2 times the area moved the energy by 0.02 eV on average (1%), and 0.19 at most. On ten metallic faces two more held layers moved CO's and O's energies by 0.06 eV on average (2%), and by 0.13 at most.", "notes": ["The full, ordered layer is an idealised ending."], "adsorption_energy_eV": {"r²SCAN+rVV10": -0.49, "rev-vdW-DF2": -0.41, "vdW-DF2": -0.34}, "agreement": "The 3 functionals agree on the sign. They span 0.15 eV, or 31% of r²SCAN+rVV10's value.", "lower_product_from_another_start": {"about": "So in r²SCAN+rVV10 the whole adsorbate is at best metastable. The barrier to this wasn't calculated and may be high, and other products may lie lower.", "binding": "It is split into O (bonded to the surface's Ti) and H2O (with no bond to the surface). Within the adsorbate 1 O–O and 1 O–H bonds opened and 1 O–H bond formed. Within the slab 3 Ti–N bonds opened.", "energy_from_the_same_zero_eV": {"r²SCAN+rVV10": -4.15, "rev-vdW-DF2": -3.72, "vdW-DF2": -4.67}}, "in_r²SCAN+rVV10": {"geometry": {"about": "A bond here is a distance within 0.4 Å of the sum of two covalent radii, or 0.3 Å with H.", "binding": "No atom of it is within bonding distance of the surface. It donates 1 hydrogen bond and accepts 1 hydrogen bond.", "hydrogen_bonds_ang": [{"adsorbate O–H···N": 2.04}, {"surface N–H···O": 2.2}], "height_of_its_lowest_O_over_the_outermost_N_ang": 2.44, "its_most_changed_bonds_free_and_adsorbed_ang": {"O–H": [[0.965, 0.984], [0.966, 0.966]], "O–O": [[1.451, 1.453]]}, "largest_move_in_the_slab_but_for_H_ang": {"Ti": 0.03}, "shortest_distance_to_its_periodic_images_ang": 8.97}, "parts_of_the_energy_eV": {"straining_the_slab": 0.08, "straining_the_adsorbate": 0.01, "joining_the_two_in_those_shapes": -0.58}, "rVV10's_term_within_the_whole_eV": -0.14, "bader_charges_e": {"net_on_the_adsorbate's_atoms": -0.04, "at_its_closest_bonds_before_and_after": {"adsorbate H (which had bonds to 1 O)": [0.57, 0.6], "surface N (which had bonds to 1 H and 3 Ti)": [-1.45, -1.49], "surface H (which had bonds to 1 N)": [0.35, 0.39], "adsorbate O (which had bonds to 1 H and 1 O)": [-0.57, -0.6]}}, "dipole_of_the_free_adsorbate_debye": 1.75, "work_function_clean_and_covered_eV": [2.49, 2.84], "d_band_centre_of_the_clean_site_from_the_fermi_level_eV": {"Ti": 1.08}, "vibrations": {"about": "Harmonic and unscaled. The slab is fixed. Modes against the surface are rough, and those under 100 cm⁻¹ aren't listed.", "free_per_cm": [3758, 3757, 1439, 1333, 942, 377], "adsorbed_per_cm": [3751, 3414, 1474, 1343, 929, 626, 264, 210, 122], "change_of_zero_point_energy_on_adsorption_eV": 0.04}, "other_relaxed_structures": [{"binding": "No atom of it is within bonding distance of the surface. It donates 1 hydrogen bond and accepts 1 hydrogen bond.", "energy_from_the_same_zero_eV": -0.45}], "structure": {"about": "In Å, from the slab's nearest atom, with z along the outward normal.", "cell_ang": [[10.347, 0.0, 0.0], [-5.174, 8.961, 0.0], [0.0, 0.0, 27.0]], "adsorbate": ["O -1.10 1.67 1.47", "O -0.18 0.72 2.07", "H -1.03 1.41 0.52", "H -0.80 0.16 2.55"], "nearest_atoms_of_the_slab": ["H 0.00 0.00 0.00", "H -2.98 1.76 0.03", "N -0.24 0.25 -0.96", "H -0.21 3.28 0.03", "N -2.83 1.75 -0.97", "N -0.23 3.25 -0.98", "Ti -1.95 0.25 -2.02", "Ti 0.62 1.75 -2.04", "H -2.83 -1.26 0.05", "Ti -1.96 3.24 -2.04", "H 2.32 1.72 0.04", "N -2.82 -1.25 -0.97", "N 2.35 1.74 -0.97", "H -2.82 4.71 0.04", "H 2.34 -1.26 0.04", "N -1.10 1.74 -3.27", "H -0.22 -2.75 0.04"]}}, "as_the_other_functionals_relaxed_it": {"rev-vdW-DF2": {"lattice_longer_by_percent": 0.1, "distance_from_its_H_to_Ti_ang": 2.94}, "vdW-DF2": {"lattice_longer_by_percent": 2.5, "binding": "No atom of it is within bonding distance of the surface. It donates 1 hydrogen bond.", "distance_from_its_H_to_Ti_ang": 3.18}}, "orbital_levels_from_the_vacuum_eV": {"about": "An empty level within 1.2 eV of the vacuum is left out.", "r²SCAN+rVV10": {"free_adsorbate": {"highest_filled": -6.84}}}, "runs_below": "They are those on the slab with its adsorbate, and any that ran out of memory. The references' had like inputs, and are left out with their warnings. The first steps were stopped after six on purpose, which the DFT code can call a failure.", "run_times": ["relaxations with a learned potential, and not DFT (124 atoms): 25 s on one shared H100.", "search for poses with the learned potential PET-MAD-S 1.6.0 and D3 (124 atoms): 1,128 s on 16 vCPUs (AMD EPYC).", "r²SCAN+rVV10 first steps from several poses in the DFT code, 4 runs (124 atoms): 268 to 915 s each on 8 vCPUs (AMD EPYC, Intel Xeon).", "r²SCAN+rVV10 relaxation, 6 runs (124 atoms): 73 to 790 s each on 8 vCPUs (AMD EPYC).", "r²SCAN+rVV10 forces at displaced structures, for vibrations, in the DFT code (124 atoms): 1,643 s on 8 vCPUs (AMD EPYC).", "r²SCAN+rVV10 single point, 3 runs (124 atoms): 438 to 558 s each on 8 vCPUs (AMD EPYC).", "rev-vdW-DF2 relaxation, 2 runs (124 atoms): 228 to 250 s each on 8 vCPUs (AMD EPYC).", "rev-vdW-DF2 single point, 2 runs (124 atoms): 135 to 137 s each on 8 vCPUs (AMD EPYC).", "vdW-DF2 relaxation, 2 runs (124 atoms): 469 to 649 s each on 8 vCPUs (AMD EPYC).", "vdW-DF2 single point, 2 runs (124 atoms): 177 to 197 s each on 8 vCPUs (AMD EPYC)."]}